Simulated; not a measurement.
{"formula": "C32H30N2O8", "space_group": "P1", "property": "spin–orbit splittings at the band edges", "method": {"name": "r²SCAN with spin–orbit coupling", "program": "dft", "known_error": "In our tests on 11 semiconductors with no atom heavier than tellurium, r²SCAN's split-off energies were typically 5% under the measured ones (in Carrier and Wei, arXiv:cond-mat/0403409), while its gaps are usually too narrow, and its spin splittings have had only one test against measurement (Sakano et al., arXiv:1205.3005)."}, "notes": ["The bands, and so the gap, were made self-consistent with spin–orbit coupling, with no atom moved.", "Coordinates of k are in the reciprocal axes of the conventional cell.", "The remaining notes are on the crystal's structure and ground state.", "In a crystal of molecules, the gap in r²SCAN+rVV10 was typically 35 to 45% narrower than by G₀W₀ in our tests."], "values": {"r²SCAN_gap_without_the_coupling_eV": 2.09, "r²SCAN_gap_with_the_coupling_eV": 2.09, "valence_top_at": "zone-boundary point k = (0.5, −0.5, 0)", "conduction_bottom_at": "zone-boundary point k = (0.5, −0.5, 0)", "valence_spin_splitting_meV": 0, "valence_spin_splitting_coefficient_α_eV_Å": "under 0.05", "conduction_spin_splitting_meV": 0, "conduction_spin_splitting_coefficient_α_eV_Å": "under 0.05"}, "structure": {"cell": {"a": 7.213, "b": 8.083, "c": 13, "alpha": 99.04, "beta": 100.08, "gamma": 110.02}, "sites": [["C", "1a", 0, 0, 0], ["C", "1a", -0.0042, 0.2483, 0.3503], ["C", "1a", 0.0058, 0.9895, 0.4124], ["C", "1a", 0.0628, 0.24, 0.7886], ["C", "1a", 0.0703, 0.3563, 0.4537], ["C", "1a", 0.0795, 0.0956, 0.5174], ["C", "1a", 0.1148, 0.28, 0.5393], ["C", "1a", 0.1522, 0.6042, 0.969], ["C", "1a", 0.2019, 0.403, 0.6529], ["C", "1a", 0.2106, 0.5504, 0.0617], ["C", "1a", 0.2302, 0.3029, 0.7388], ["C", "1a", 0.2933, 0.6735, 0.9109], ["C", "1a", 0.3874, 0.7198, 0.6348], ["C", "1a", 0.4012, 0.5553, 0.66], ["C", "1a", 0.4105, 0.2818, 0.7668], ["C", "1a", 0.4108, 0.5646, 0.0968], ["C", "1a", 0.4384, 0.0491, 0.2067], ["C", "1a", 0.4487, 0.9454, 0.28], ["C", "1a", 0.4625, 0.1687, 0.8386], ["C", "1a", 0.4713, 0.2321, 0.2429], ["C", "1a", 0.4723, 0.5065, 0.1968], ["C", "1a", 0.4929, 0.6872, 0.9453], ["C", "1a", 0.495, 0.0195, 0.3905], ["C", "1a", 0.5067, 0.9008, 0.4638], ["C", "1a", 0.5164, 0.3094, 0.3531], ["C", "1a", 0.5287, 0.2023, 0.4256], ["C", "1a", 0.5515, 0.633, 0.0379], ["C", "1a", 0.5566, 0.9834, 0.5835], ["C", "1a", 0.5778, 0.5278, 0.6877], ["C", "1a", 0.7867, 0.6425, 0.6822], ["C", "1a", 0.9291, 0.0905, 0.9175], ["C", "1a", 0.9637, 0.0652, 0.3271], ["H", "1a", 0.0304, 0.8848, 0.9621], ["H", "1a", -0.0046, 0.59, 0.9416], ["H", "1a", 0.0936, 0.4982, 0.467], ["H", "1a", 0.1106, 0.0323, 0.5826], ["H", "1a", 0.0927, 0.464, 0.6672], ["H", "1a", 0.1389, 0.0961, 0.0572], ["H", "1a", 0.1007, 0.4978, 0.1075], ["H", "1a", 0.2475, 0.7145, 0.8381], ["H", "1a", 0.3428, 0.0344, 0.8193], ["H", "1a", 0.4058, 0.9927, 0.1212], ["H", "1a", 0.3729, 0.5142, 0.2504], ["H", "1a", 0.4208, 0.8038, 0.2534], ["H", "1a", 0.4412, 0.0349, 0.6012], ["H", "1a", 0.4788, 0.2303, 0.9226], ["H", "1a", 0.5413, 0.4502, 0.3824], ["H", "1a", 0.5644, 0.2641, 0.5106], ["H", "1a", 0.6021, 0.7387, 0.8991], ["H", "1a", 0.6052, 0.1573, 0.8302], ["H", "1a", 0.6297, 0.5906, 0.2408], ["H", "1a", 0.7, 0.3546, 0.7452], ["H", "1a", 0.7073, 0.6436, 0.0652], ["H", "1a", 0.705, 0.0946, 0.6094], ["H", "1a", 0.7845, 0.6824, 0.606], ["H", "1a", 0.7905, -0.0004, 0.8571], ["H", "1a", 0.8523, 0.7676, 0.7453], ["H", "1a", 0.8871, 0.5686, 0.6922], ["H", "1a", 0.8844, 0.9536, 0.0441], ["H", "1a", 0.9026, 0.2085, 0.9545], ["H", "1a", 0.9065, 0.9865, 0.2449], ["H", "1a", 0.9831, 0.8473, 0.3977], ["O", "1a", 0.0906, 0.1493, 0.8634], ["O", "1a", 0.2277, 0.7429, 0.6117], ["O", "1a", 0.4554, 0.3221, 0.165], ["O", "1a", 0.4791, 0.7415, 0.4326], ["O", "1a", 0.5697, 0.8528, 0.6425], ["O", "1a", 0.8946, 0.2383, 0.1699], ["O", "1a", 0.9059, 0.2696, 0.7655], ["O", "1a", 0.9682, 0.491, 0.2838], ["N", "1a", 0.5693, 0.3779, 0.7275], ["N", "1a", 0.9494, 0.3317, 0.2621]], "relaxed_in": "r²SCAN+rVV10", "starting_structure": "a measured one from the Crystallography Open Database"}, "ground_state": {"method": "r²SCAN+rVV10", "program": "dft", "energy_above_hull_meV_per_atom": 245, "magnetic_order": "none"}, "notes_on_the_results": {"notes": ["Without the coupling, neither edge is a threefold level that lies clear of the other bands, so no split-off energy is given.", "Spins at the valence edge: the band's two branches lie within 1 meV of each other. Near the zone-boundary point k = (0.5, −0.5, 0) they have no splitting that is linear in k, or one with a coefficient under 0.05 eV Å.", "Spins at the conduction edge: the band's two branches lie within 1 meV of each other. Near the zone-boundary point k = (0.5, −0.5, 0) they have no splitting that is linear in k, or one with a coefficient under 0.05 eV Å.", "The remaining notes are on the crystal's structure and ground state.", "Its volume ends 6% smaller than in the measured structure from which it began. The calculation leaves out thermal and zero-point expansion."]}, "run_times": {"this_property": ["r²SCAN single point, 2 runs (72 atoms): 22 s (18 k-points) and 72 s (75 k-points) on 16 vCPUs (Intel Xeon).", "r²SCAN single point with band energies, 2 runs (72 atoms, 18 k-points): 41 s (bands at 39 k-points) and 1.8 min (bands at 96 k-points) on 16 vCPUs (Intel Xeon).", "r²SCAN+SOC single point with band energies (72 atoms, 18 k-points, with a search for the band edges over many further k-points): 4.1 min on 16 vCPUs (Intel Xeon).", "Together these used 2.2 vCPU-hours."]}}